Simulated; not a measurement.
{"formula": "Sc5CuIn3", "space_group": "P6_3/mcm", "property": "optical response and colour of a metal", "method": {"name": "r²SCAN", "program": "dft", "known_error": "In our tests on 21 metals, its reflectance near 633 nm missed the measured one by 4 percentage points in the median, but by 19 to 28 in copper, TiN and AuAl₂, and in an earlier test by 38 in VN."}, "notes": ["The spectrum is that of independent particles, without local fields or spin–orbit coupling. The free electrons' damping isn't calculated, but taken as 0.1 eV. The transitions between bands are smeared by 0.1 eV, and their lifetimes, which would smooth peaks and dips, are left out.", "A reflectance is a flat surface's at normal incidence, and the colour is that of its mirror reflection in daylight. They and ε are means over polarisations. The film is free-standing and has that mean ε, and the sunlight is AM1.5G. The sphere is far smaller than the wavelength, and a value for a range is a mean over photon energy.", "The lowest plasmon is taken as the first energy at which ε₁ rises through zero with an ε₂ under 2, or under 5 if that zero is sharp. The strongest peak of energy loss can lie far higher. Over 8 eV ε₁ often grazes zero, so the plasmon can be many eV wide, and another zero could have counted. Its energy hasn't been tested against measurement."], "structure": {"cell": {"a": 8.633, "c": 6.167}, "sites": [["Sc", "4d", "1/3", "2/3", 0], ["Sc", "6g", 0.2566, 0, 0.25], ["Cu", "2b", 0, 0, 0], ["In", "6g", 0.6079, 0, 0.25]], "relaxed_in": "r²SCAN", "starting_structure": "a calculated one from the Open Quantum Materials Database"}, "values": {"unscreened_plasma_energy_of_free_electrons_eV": 2.22, "least_unscreened_plasma_energy_over_polarisations_eV": 1.64, "polarisation_of_plasmon_and_onset": "along c", "lowest_plasmon_eV": 13.48, "interband_onset_eV": null, "reflectance_percent": {"450 nm": 35, "550 nm": 44, "633 nm": 55, "650 nm": 57}, "permittivity_at_633_nm": {"ε1": -5.0, "ε2": 11}, "interband_ε2": {"0.5 eV": 79, "0.75 eV": 45, "1 eV": 37, "1.25 eV": 25, "1.5 eV": 19, "2 eV": 11, "3 eV": 9.0, "5 eV": 11}, "plasmonic_quality_−ε1/ε2_at_633_nm": 0.45, "colour_CIELAB": {"L*": 73, "a*": 6, "b*": 12, "C*": 13}, "sunlight_absorbed_by_an_opaque_piece_percent": 44, "daylight_through_a_10_nm_film_percent": 43, "width_of_hyperbolic_range_eV": 0.0, "absorption_of_a_small_sphere_in_water_um2_per_um3": {"400 to 700 nm": 24, "700 to 1350 nm": 6.4}, "mean_interband_ε2_from_800_to_2500_nm": 38}, "ground_state": {"method": "r²SCAN", "program": "dft", "energy_above_hull_meV_per_atom": 37, "magnetic_order": "none"}, "notes_on_the_results": {"notes": ["The free electrons' plasma energy is 2.22 eV (1.6 across c and 3.1 along c). The plasmon is given for light polarised along c, where the crystal conducts best. That polarisation's ε₁ first rises through zero at 2.35 eV, but with an ε₂ of 8.3 that is too damped to count as a plasmon. The lowest zero that is sharp, or has little loss, is the plasmon at 13.48 eV.", "Up to 8 eV, the mean ε₂ of the transitions between bands has a local peak of 12 at 5.4 eV. For light polarised along c, the ε₂ of the transitions between bands is already over 1 at 0.3 eV, the lowest energy that is looked at, so no onset is given. A clear window, in which it stays under 1 just above the plasmon, is looked for only where the plasmon lies under 5 eV.", "At 633 nm, depending on the polarisation, it reflects 58% across c and 50% along c, a contrast of 8 points.", "Between 0.5 and 5 eV, a small sphere of it in water absorbs with its most prominent peak at 3.60 eV, where its cross-section for each volume is 37 μm² per μm³ and ε is −0.38 + 8.6i for the polarisation that absorbs most. The sphere's plasmon needs ε₁ near −3.5 and a small ε₂.", "From 5.07 eV to 5.31 eV, ε₁ is negative for one polarisation and positive for another, and that is the widest of several such stretches. But to count as hyperbolic it has to be larger in size than ε₂ in both, and no such range is 0.05 eV wide. Within that stretch it comes nearest at 5.20 eV, where ε is −0.65 + 10i across c and 0.81 + 12i along c."]}, "run_times": {"this_property": ["r²SCAN single point with independent-particle optics (18 atoms, 175 k-points, 162 empty bands): 43 min on 4 vCPUs (AMD EPYC)."]}}